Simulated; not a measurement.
{"formula": "Ge", "space_group": "Fd-3m", "property": "relaxed structure and ground state", "method": {"name": "rVV10", "program": "VASP 6.6.1", "in_general": "The crystal is relaxed with density functional theory in VASP, a plane-wave PAW code, using rVV10, a nonlocal van der Waals functional, with spin. DFT starts from a learned potential's guess (PET-MAD or PET-OMat) where that lies near the starting structure, and from the starting structure too where the guess goes far. A few collinear magnetic orders are tried wherever a moment survives, and the relaxation keeps the starting symmetry unless such an order lowers it. All this is at 0 K, for perfectly ordered crystals, without zero-point energy, spin–orbit coupling or a Hubbard U. VASP gives the energies, forces and stresses, and our own optimiser moves the atoms and the cell, with the stress corrected for the finite cutoff."}, "values": {"volume_Å3_per_atom": 24.5, "density_g_per_cm3": 4.92, "formation_energy_eV_per_atom": 0.0, "band_gap_eV": 0.0, "magnetic_order": "none"}, "structure": {"origin_choice": 2, "cell": {"a": 5.809}, "sites": [["Ge", "8a", 0.125, 0.125, 0.125]], "relaxed_in": "rVV10", "starting_structure": "a measured one from the Crystallography Open Database", "before_relaxation": {"space_group": "Fd-3m", "origin_choice": 2, "cell": {"a": 5.658}, "sites": [["Ge", "8a", 0.125, 0.125, 0.125]]}}, "measured": ["Measured at 298 K: a = 5.658 Å (Hom et al., Journal of Applied Crystallography, 1975; COD 9011999). The relaxed volume is 8.2% larger."], "notes_on_the_results": {"notes": ["Relaxed Ge: space group Fd-3m, 2 atoms in the primitive cell, 24.50 Å³ per atom, 4.92 g/cm³", "Neighbours: Ge has 4 Ge at 2.52 Å [tetrahedron].", "Formation energy: 0.000 eV per atom, from Ge (space group Fd-3m).", "Magnetism: no moments survive from a start with parallel spins.", "Band gap (rVV10): none, as the valence and conduction bands overlap, by at least 0.16 eV. The density of states at the Fermi level, averaged over about 0.1 eV, is 0.04 per eV per atom."]}, "run_times": {"this_calculation": ["VASP, rVV10 single point (2 atoms, 5×5×5 k-mesh, spin-polarised, light settings): 13 s on 16 vCPUs (Intel Xeon).", "The learned potential PET-OMat, finite-difference Hessian to precondition DFT's relaxation, 2 runs (2 atoms): 5 to 6 s each on 4 vCPUs (Intel Xeon).", "VASP, rVV10 relaxation, 2 runs (2 atoms): 35 s (13×13×13 k-mesh, 3 steps) and 87 s (1,024 k-points, 2 steps) on 16 vCPUs.", "VASP, rVV10 single point with band energies (2 atoms, 1,024 k-points, bands at 371 k-points): 32 s on 16 vCPUs (AMD EPYC).", "Together these used 45 vCPU-minutes."]}}